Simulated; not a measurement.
{"material": "amorphous Co₃₇Fe₃₀B₂₈C₅", "nominal_atomic_percent": {"B": 28.0, "C": 5.0, "Co": 37.0, "Fe": 30.0}, "how_its_cells_were_made": "The learned potential PET-OMat-S 1.0 cooled 4 melts of about 100 atoms (starting temperature 2500 to 2700 K) at 69 to 73 K/ps, with its pressure corrected to DFT's, to 45% of their starting temperature, and then to 300 K in a few ps. VASP, in r²SCAN at one k-point, with collinear spin from a ferromagnetic start, then relaxed each glass's atoms and volume at 0 K. So fast a quench leaves more disorder than a real glass has, and the composition may really crystallise or unmix.", "cell": "Number 1 of 3. One cell's values scatter about the glass's.", "atoms_in_the_cell": {"B": 28, "C": 5, "Co": 36, "Fe": 30}, "structure": {"method": "A learned potential's quench, relaxed in r²SCAN by VASP.", "cubic_cell_side_angstrom": 9.717, "positions_angstrom": {"B": [[7.15, 7.2, 1.23], [1.11, 7.79, 2.76], [6.83, 9.7, 6.4], [5.91, 6.03, 4.83], [7.78, 5.71, 8.08], [6.13, 8.05, 7.15], [0.97, 6.35, 9.1], [3.53, 3.4, 8.26], [9.25, 9.45, 8.66], [1.56, 1.7, 0.79], [5.97, 2.39, 4.31], [7.86, 9.67, 4.8], [2.14, 9.28, 3.19], [9.13, 2.71, 8.15], [4.0, 0.07, 2.86], [0.47, 4.84, 0.21], [4.53, 8.33, 9.7], [1.25, 9.43, 5.15], [3.3, 5.88, 1.0], [2.07, 5.37, 5.01], [0.71, 7.91, 6.0], [8.82, 3.06, 4.0], [0.54, 4.88, 5.77], [1.75, 1.16, 4.18], [8.27, 6.6, 4.07], [3.73, 7.9, 5.69], [3.33, 4.21, 4.72], [3.41, 3.45, 3.01]], "C": [[5.67, 3.11, 0.95], [6.34, 3.43, 5.61], [3.75, 1.18, 6.2], [8.38, 0.71, 1.56], [3.72, 9.12, 8.55]], "Co": [[3.29, 9.68, 4.76], [7.75, 4.67, 4.78], [7.77, 1.22, 7.91], [9.38, 1.3, 0.05], [5.84, 9.69, 8.74], [4.74, 5.13, 8.89], [0.62, 8.36, 0.56], [4.63, 4.48, 1.74], [5.27, 4.26, 4.16], [6.31, 6.04, 6.82], [9.6, 1.21, 4.47], [3.06, 7.94, 1.99], [8.65, 3.65, 0.1], [5.54, 9.22, 1.63], [7.3, 8.59, 3.01], [3.82, 2.3, 4.71], [8.74, 6.38, 9.68], [1.43, 2.73, 8.7], [1.81, 1.46, 6.22], [3.58, 1.37, 8.06], [1.57, 0.27, 8.83], [0.43, 5.9, 3.98], [9.41, 8.32, 4.35], [5.05, 6.79, 1.29], [7.92, 8.93, 0.47], [7.37, 3.77, 7.32], [5.57, 1.82, 6.55], [5.69, 0.33, 4.39], [9.6, 2.98, 6.23], [2.14, 7.53, 4.56], [2.54, 1.64, 2.54], [0.48, 7.83, 7.97], [4.03, 6.0, 5.46], [1.34, 6.23, 1.41], [8.93, 7.2, 2.23], [2.64, 7.48, 9.3]], "Fe": [[2.42, 4.92, 9.08], [2.27, 3.85, 6.61], [6.3, 7.2, 9.11], [6.92, 7.81, 5.21], [7.53, 1.3, 3.15], [5.02, 1.99, 2.47], [6.91, 1.6, 0.73], [3.36, 0.3, 0.71], [9.05, 4.8, 2.23], [4.32, 7.14, 7.67], [1.8, 3.85, 1.57], [6.72, 4.94, 0.46], [9.57, 2.41, 2.16], [7.94, 8.11, 7.75], [4.73, 9.29, 6.65], [9.24, 9.71, 6.5], [1.96, 6.29, 6.96], [8.87, 6.44, 6.18], [2.37, 8.87, 6.96], [7.03, 3.52, 2.51], [7.61, 1.95, 5.49], [6.63, 6.03, 2.9], [4.76, 7.75, 3.77], [0.32, 0.06, 2.35], [0.01, 4.87, 7.85], [4.74, 4.09, 6.64], [5.66, 2.74, 8.73], [1.35, 3.38, 4.15], [3.04, 5.62, 3.11], [3.64, 2.72, 0.47]]}}, "density": {"method": "The volume that VASP's r²SCAN gave after the learned potential's quench.", "known_error": "Against 31 measured amorphous metals it was 3% high on average, and its root-mean-square error in a change was 9%.", "g_per_cm3": 7.53}}